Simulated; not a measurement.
{"material": "Ag(111) on TaSi₂(0001) (C40 structure)", "family": "metal films on silicides and a germanide", "design": {"metal": "Ag(111)", "substrate": "TaSi2(0001)"}, "interface": "Ag(111) on TaSi₂(0001) (C40 structure)", "metal_structure": "fcc", "model": "A clean film on a clean face, at 0 K. It is strained to a common cell with at least six of its atoms to a layer, and never to a smaller one or a multiple of that, even where the two lattices match, so it usually meets the face at many different sites. The work of adhesion is the work to part them, or twice the metal's surface energy if that is less. The contact angle follows from it by the Young–Dupré equation.", "method": "r²SCAN+rVV10 with PAW at 450 eV, in the DFT code. The learned potential PET-MAD searched for the face's reconstruction and the film's placing, and DFT relaxed the lowest that it found, with the ceramic's lower half held and the film's outer layers rigid. There is no dipole correction. Each material's crystal and surface energy, and an insulator's band edges, were calculated once beforehand, and aren't among this design's timed runs.", "check_against_measurements": {"summary": "No measurement of wetting was found for these crystals, so the values are unchecked. On insulating oxides and halides, the same method's changes were 0.73 J/m² off, against 0.84 for predicting none.", "properties": {}}, "work_of_adhesion_J_per_m2": 2.21, "work_to_part_J_per_m2": 2.21, "work_to_part_before_sides_relax_J_per_m2": 2.38, "work_to_part_by_PET_MAD_J_per_m2": 1.89, "given_back_as_sides_relax_J_per_m2": {"film": 0.06, "ceramic": 0.11}, "contact_angle_degrees": 38, "metal_surface_energy_J_per_m2": 1.24, "ceramic_surface_energy_mean_of_both_faces_J_per_m2": 2.76, "first_layer_above_highest_ceramic_atom_angstrom": 2.26, "first_layer_to_nearest_ceramic_atom": {"Ag–Ta": {"least_angstrom": 2.78, "mean_angstrom": 3.04, "film_atoms": 19, "film_atoms_near_the_least": 14, "near_means_within_angstrom": 0.35}, "Ag–Si": {"least_angstrom": 2.5, "mean_angstrom": 2.72, "film_atoms": 19, "film_atoms_near_the_least": 15, "near_means_within_angstrom": 0.35}}, "in_the_top_angstrom_of_a_cell_of_the_bare_face": "2 Si and 1 Ta", "area_angstrom2": 137.7, "film_principal_strains": [0.004, 0.004], "angle_as_laid_between_film_shortest_in_plane_bond_and_face_shortest_repeat_degrees": 17.5, "k_mesh": [3, 3, 1], "crystals": ["TaSi₂ is indexed in P6422, with a = 4.767 Å, c = 6.556 Å, as DFT relaxed it. It started from the Crystallography Open Database's entry 1532207, which PET-MAD relaxed first."], "structure_relaxed_by_PET_MAD": {"cell_angstrom": [[-11.916, 4.128, 0.0], [2.383, -12.384, 0.0], [0.0, 0.0, 31.617]], "elements": ["Ta", "Ta", "Ta", "Ta", "Ta", "Ta", "Ta", "Si", "Si", "Si", "Si", "Si", "Si", "Si", "Si", "Si", "Si", "Si", "Si", "Si", "Si", "Ta", "Ta", "Ta", "Ta", "Ta", "Ta", "Ta", "Si", "Si", "Si", "Si", "Si", "Si", "Si", "Si", "Si", "Si", "Si", "Si", "Si", "Si", "Ta", "Ta", "Ta", "Ta", "Ta", "Ta", "Ta", "Si", "Si", "Si", "Si", "Si", "Si", "Si", "Si", "Si", "Si", "Si", "Si", "Si", "Si", "Ta", "Ta", "Ta", "Ta", "Ta", "Ta", "Ta", "Si", "Si", "Si", "Si", "Si", "Si", "Si", "Si", "Si", "Si", "Si", "Si", "Si", "Si", "Ta", "Ta", "Ta", "Ta", "Ta", "Ta", "Ta", "Si", "Si", "Si", "Si", "Si", "Si", "Si", "Si", "Si", "Si", "Si", "Si", "Si", "Si", "Ta", "Ta", "Ta", "Ta", "Ta", "Ta", "Ta", "Si", "Si", "Si", "Si", "Si", "Si", "Si", "Si", "Si", "Si", "Si", "Si", "Si", "Si", "Ag", "Ag", "Ag", "Ag", "Ag", "Ag", "Ag", "Ag", "Ag", "Ag", "Ag", "Ag", "Ag", "Ag", "Ag", "Ag", "Ag", "Ag", "Ag", "Ag", "Ag", "Ag", "Ag", "Ag", "Ag", "Ag", "Ag", "Ag", "Ag", "Ag", "Ag", "Ag", "Ag", "Ag", "Ag", "Ag", "Ag", "Ag", "Ag", "Ag", "Ag", "Ag", "Ag", "Ag", "Ag", "Ag", "Ag", "Ag", "Ag", "Ag", "Ag", "Ag", "Ag", "Ag", "Ag", "Ag", "Ag", "Ag", "Ag", "Ag", "Ag", "Ag", "Ag", "Ag", "Ag", "Ag", "Ag", "Ag", "Ag", "Ag", "Ag", "Ag", "Ag", "Ag", "Ag", "Ag"], "positions_angstrom": [[-2.382, -8.255, 5.676], [-4.765, -4.127, 5.676], [-7.148, 0.001, 5.676], [-9.532, -4.127, 5.676], [0.001, -4.127, 5.676], [-2.382, 0.001, 5.676], [-7.148, -8.255, 5.676], [-4.745, -6.844, 5.501], [-7.128, -2.716, 5.501], [-9.512, 1.412, 5.501], [0.022, -6.844, 5.501], [-2.362, -2.716, 5.501], [-4.745, 1.412, 5.501], [-9.512, -6.844, 5.501], [-2.402, -5.54, 5.5], [-4.785, -1.412, 5.5], [-4.785, -9.668, 5.5], [-9.552, -1.412, 5.5], [-0.019, -1.412, 5.5], [-0.019, -9.668, 5.5], [-7.168, -5.54, 5.5], [-5.958, -6.192, 7.782], [-8.341, -2.064, 7.782], [-10.724, 2.064, 7.782], [-1.191, -6.192, 7.782], [-3.574, -2.064, 7.782], [-5.958, 2.064, 7.782], [1.192, -10.32, 7.782], [-3.506, -4.773, 7.76], [-5.889, -0.645, 7.76], [-5.889, -8.901, 7.76], [-10.656, -0.645, 7.76], [-1.122, -0.645, 7.76], [-1.122, -8.901, 7.76], [-8.272, -4.773, 7.76], [-3.643, -7.611, 7.76], [-6.026, -3.483, 7.76], [-8.41, 0.645, 7.76], [1.124, -7.611, 7.76], [-1.26, -3.483, 7.76], [-3.643, 0.645, 7.76], [-8.41, -7.611, 7.76], [-3.575, -6.192, 9.962], [-5.958, -2.064, 9.962], [-8.342, 2.064, 9.962], [1.192, -6.192, 9.962], [-1.192, -2.064, 9.962], [-1.192, -10.32, 9.962], [-8.342, -6.192, 9.962], [-1.134, -7.601, 9.962], [-3.518, -3.473, 9.962], [-5.901, 0.655, 9.962], [-8.284, -3.473, 9.962], [-10.668, 0.655, 9.962], [1.249, -11.729, 9.962], [-5.901, -7.601, 9.962], [-6.015, -4.783, 9.962], [-8.399, -0.655, 9.962], [-10.782, 3.473, 9.962], [-1.249, -4.783, 9.962], [-3.632, -0.655, 9.962], [-3.632, -8.911, 9.962], [1.134, -8.911, 9.962], [-2.387, -8.258, 12.155], [-4.767, -4.13, 12.151], [-7.156, -0.002, 12.153], [-9.537, -4.131, 12.156], [0.0, -4.13, 12.153], [-2.387, -0.001, 12.151], [-7.152, -8.257, 12.155], [-4.764, -6.942, 12.155], [-7.153, -2.816, 12.15], [-9.533, 1.317, 12.158], [0.003, -6.94, 12.162], [-2.371, -2.822, 12.14], [-4.779, 1.323, 12.148], [-9.532, -6.94, 12.155], [-2.372, -5.456, 12.152], [-4.778, -1.31, 12.139], [-4.774, -9.574, 12.161], [-9.537, -1.32, 12.158], [0.003, -1.317, 12.153], [-0.006, -9.572, 12.154], [-7.15, -5.448, 12.157], [-5.959, -6.201, 14.344], [-8.343, -2.072, 14.341], [-10.726, 2.069, 14.346], [-1.186, -6.192, 14.357], [-3.575, -2.065, 14.285], [-3.585, -10.324, 14.348], [1.191, -10.313, 14.337], [-3.497, -4.787, 14.304], [-5.903, -0.675, 14.329], [-5.905, -8.902, 14.341], [-10.664, -0.653, 14.33], [-1.133, -0.65, 14.328], [-1.128, -8.909, 14.334], [-8.274, -4.786, 14.332], [-3.642, -7.606, 14.334], [-6.018, -3.475, 14.33], [-8.404, 0.65, 14.329], [1.134, -7.611, 14.342], [-1.248, -3.456, 14.333], [-3.655, 0.662, 14.304], [-8.409, -7.594, 14.334], [-3.524, -6.184, 16.444], [-5.942, -2.1, 16.477], [-8.372, 2.056, 16.439], [-10.705, -2.067, 16.443], [-1.204, -2.029, 16.472], [-1.251, -10.332, 16.451], [-8.338, -6.188, 16.455], [-1.138, -7.633, 16.562], [-3.546, -3.493, 16.457], [-5.982, 0.589, 16.549], [-8.37, -3.515, 16.554], [-10.724, 0.625, 16.559], [1.085, -11.72, 16.526], [-5.951, -7.604, 16.623], [-5.836, -4.788, 16.53], [-8.342, -0.632, 16.559], [-10.699, 3.525, 16.561], [-1.174, -4.716, 16.571], [-3.595, -0.631, 16.457], [-3.643, -8.889, 16.559], [1.202, -8.916, 16.61], [-11.024, -0.524, 19.02], [-4.005, -3.482, 18.98], [-1.877, -5.496, 18.967], [0.333, -7.448, 18.986], [-8.818, -2.311, 18.883], [-6.787, -4.319, 18.877], [-4.641, -6.303, 19.051], [-2.41, -8.286, 18.833], [-0.208, -10.305, 19.076], [1.922, -12.282, 18.9], [-9.458, -5.265, 19.014], [-7.304, -7.223, 19.01], [-5.16, -9.143, 19.011], [-2.962, -11.079, 18.969], [-3.246, -0.74, 18.986], [-1.193, -2.714, 19.174], [-7.941, -10.144, 18.864], [-8.114, 0.456, 19.02], [-6.042, -1.488, 19.184], [-11.428, 1.098, 21.407], [-4.402, -1.929, 21.427], [-2.328, -3.923, 21.42], [-0.187, -5.848, 21.38], [-9.314, -0.841, 21.359], [-7.222, -2.805, 21.377], [-5.088, -4.733, 21.379], [-2.932, -6.733, 21.346], [-0.794, -8.662, 21.357], [1.37, -10.627, 21.401], [-9.952, -3.656, 21.351], [-7.808, -5.613, 21.357], [-5.691, -7.581, 21.402], [-3.532, -9.519, 21.36], [-1.414, -11.502, 21.385], [-1.654, -1.038, 21.398], [-8.439, -8.466, 21.345], [-6.32, -10.387, 21.362], [-6.562, 0.071, 21.436], [-0.039, -1.425, 23.764], [-4.931, -0.339, 23.764], [-2.798, -2.294, 23.764], [-0.666, -4.249, 23.764], [-9.823, 0.748, 23.764], [-7.69, -1.208, 23.764], [-5.558, -3.163, 23.764], [-3.426, -5.118, 23.764], [-1.293, -7.074, 23.764], [0.839, -9.029, 23.764], [-10.45, -2.077, 23.764], [-8.318, -4.032, 23.764], [-6.185, -5.987, 23.764], [-4.053, -7.943, 23.764], [-1.92, -9.898, 23.764], [0.212, -11.854, 23.764], [-8.945, -6.856, 23.764], [-6.812, -8.812, 23.764], [-4.68, -10.767, 23.764], [-10.952, -0.483, 26.117], [-3.927, -3.525, 26.117], [-1.795, -5.48, 26.117], [0.338, -7.436, 26.117], [-8.819, -2.439, 26.117], [-6.687, -4.394, 26.117], [-4.554, -6.35, 26.117], [-2.422, -8.305, 26.117], [-0.29, -10.26, 26.117], [1.843, -12.216, 26.117], [-9.446, -5.263, 26.117], [-7.314, -7.218, 26.117], [-5.182, -9.174, 26.117], [-3.049, -11.129, 26.117], [-3.3, -0.701, 26.117], [-1.168, -2.656, 26.117], [-7.941, -10.043, 26.117], [-8.192, 0.386, 26.117], [-6.06, -1.57, 26.117]]}, "structure_relaxed_by_DFT": {"cell_angstrom": [[-11.916, 4.128, 0.0], [2.383, -12.384, 0.0], [0.0, 0.0, 31.617]], "elements": ["Ta", "Ta", "Ta", "Ta", "Ta", "Ta", "Ta", "Si", "Si", "Si", "Si", "Si", "Si", "Si", "Si", "Si", "Si", "Si", "Si", "Si", "Si", "Ta", "Ta", "Ta", "Ta", "Ta", "Ta", "Ta", "Si", "Si", "Si", "Si", "Si", "Si", "Si", "Si", "Si", "Si", "Si", "Si", "Si", "Si", "Ta", "Ta", "Ta", "Ta", "Ta", "Ta", "Ta", "Si", "Si", "Si", "Si", "Si", "Si", "Si", "Si", "Si", "Si", "Si", "Si", "Si", "Si", "Ta", "Ta", "Ta", "Ta", "Ta", "Ta", "Ta", "Si", "Si", "Si", "Si", "Si", "Si", "Si", "Si", "Si", "Si", "Si", "Si", "Si", "Si", "Ta", "Ta", "Ta", "Ta", "Ta", "Ta", "Ta", "Si", "Si", "Si", "Si", "Si", "Si", "Si", "Si", "Si", "Si", "Si", "Si", "Si", "Si", "Ta", "Ta", "Ta", "Ta", "Ta", "Ta", "Ta", "Si", "Si", "Si", "Si", "Si", "Si", "Si", "Si", "Si", "Si", "Si", "Si", "Si", "Si", "Ag", "Ag", "Ag", "Ag", "Ag", "Ag", "Ag", "Ag", "Ag", "Ag", "Ag", "Ag", "Ag", "Ag", "Ag", "Ag", "Ag", "Ag", "Ag", "Ag", "Ag", "Ag", "Ag", "Ag", "Ag", "Ag", "Ag", "Ag", "Ag", "Ag", "Ag", "Ag", "Ag", "Ag", "Ag", "Ag", "Ag", "Ag", "Ag", "Ag", "Ag", "Ag", "Ag", "Ag", "Ag", "Ag", "Ag", "Ag", "Ag", "Ag", "Ag", "Ag", "Ag", "Ag", "Ag", "Ag", "Ag", "Ag", "Ag", "Ag", "Ag", "Ag", "Ag", "Ag", "Ag", "Ag", "Ag", "Ag", "Ag", "Ag", "Ag", "Ag", "Ag", "Ag", "Ag", "Ag"], "positions_angstrom": [[-2.382, -8.255, 5.676], [-4.765, -4.127, 5.676], [-7.148, 0.001, 5.676], [-9.532, -4.127, 5.676], [0.001, -4.127, 5.676], [-2.382, 0.001, 5.676], [-7.148, -8.255, 5.676], [-4.745, -6.844, 5.501], [-7.128, -2.716, 5.501], [-9.512, 1.412, 5.501], [0.022, -6.844, 5.501], [-2.362, -2.716, 5.501], [-4.745, 1.412, 5.501], [-9.512, -6.844, 5.501], [-2.402, -5.54, 5.5], [-4.785, -1.412, 5.5], [-4.785, -9.668, 5.5], [-9.552, -1.412, 5.5], [-0.019, -1.412, 5.5], [-0.019, -9.668, 5.5], [-7.168, -5.54, 5.5], [-5.958, -6.192, 7.782], [-8.341, -2.064, 7.782], [-10.724, 2.064, 7.782], [-1.191, -6.192, 7.782], [-3.574, -2.064, 7.782], [-5.958, 2.064, 7.782], [1.192, -10.32, 7.782], [-3.506, -4.773, 7.76], [-5.889, -0.645, 7.76], [-5.889, -8.901, 7.76], [-10.656, -0.645, 7.76], [-1.122, -0.645, 7.76], [-1.122, -8.901, 7.76], [-8.272, -4.773, 7.76], [-3.643, -7.611, 7.76], [-6.026, -3.483, 7.76], [-8.41, 0.645, 7.76], [1.124, -7.611, 7.76], [-1.26, -3.483, 7.76], [-3.643, 0.645, 7.76], [-8.41, -7.611, 7.76], [-3.575, -6.192, 9.962], [-5.958, -2.064, 9.962], [-8.342, 2.064, 9.962], [1.192, -6.192, 9.962], [-1.192, -2.064, 9.962], [-1.192, -10.32, 9.962], [-8.342, -6.192, 9.962], [-1.134, -7.601, 9.962], [-3.518, -3.473, 9.962], [-5.901, 0.655, 9.962], [-8.284, -3.473, 9.962], [-10.668, 0.655, 9.962], [1.249, -11.729, 9.962], [-5.901, -7.601, 9.962], [-6.015, -4.783, 9.962], [-8.399, -0.655, 9.962], [-10.782, 3.473, 9.962], [-1.249, -4.783, 9.962], [-3.632, -0.655, 9.962], [-3.632, -8.911, 9.962], [1.134, -8.911, 9.962], [-2.384, -8.257, 12.15], [-4.761, -4.131, 12.139], [-7.158, -0.002, 12.145], [-9.528, -4.134, 12.16], [0.008, -4.128, 12.146], [-2.388, 0.001, 12.138], [-7.155, -8.251, 12.16], [-4.762, -6.938, 12.162], [-7.144, -2.817, 12.156], [-9.533, 1.323, 12.164], [0.013, -6.941, 12.164], [-2.367, -2.826, 12.134], [-4.776, 1.323, 12.147], [-9.532, -6.933, 12.164], [-2.374, -5.454, 12.15], [-4.783, -1.304, 12.134], [-4.781, -9.572, 12.162], [-9.535, -1.324, 12.164], [-0.005, -1.314, 12.156], [-0.005, -9.575, 12.161], [-7.151, -5.453, 12.164], [-5.965, -6.206, 14.369], [-8.314, -2.07, 14.36], [-10.752, 2.065, 14.362], [-1.174, -6.182, 14.358], [-3.576, -2.067, 14.271], [-3.593, -10.334, 14.352], [1.195, -10.311, 14.369], [-3.486, -4.807, 14.299], [-5.906, -0.677, 14.326], [-5.896, -8.91, 14.358], [-10.651, -0.651, 14.344], [-1.132, -0.634, 14.331], [-1.135, -8.894, 14.342], [-8.257, -4.785, 14.356], [-3.635, -7.622, 14.344], [-6.017, -3.497, 14.335], [-8.418, 0.644, 14.343], [1.128, -7.607, 14.358], [-1.246, -3.456, 14.327], [-3.665, 0.675, 14.296], [-8.428, -7.602, 14.357], [-3.438, -6.221, 16.448], [-5.852, -2.128, 16.452], [-8.41, 2.046, 16.465], [-10.663, -2.054, 16.466], [-1.29, -1.999, 16.446], [-1.34, -10.295, 16.445], [-8.343, -6.193, 16.47], [-0.993, -7.597, 16.595], [-3.508, -3.528, 16.427], [-5.973, 0.549, 16.585], [-8.468, -3.516, 16.606], [-10.752, 0.626, 16.612], [0.866, -11.699, 16.602], [-5.935, -7.575, 16.693], [-5.642, -4.818, 16.599], [-8.318, -0.637, 16.607], [-10.602, 3.512, 16.611], [-1.191, -4.676, 16.602], [-3.639, -0.603, 16.421], [-3.787, -8.93, 16.593], [1.174, -8.944, 16.69], [-10.995, -0.512, 19.021], [-4.011, -3.46, 18.95], [-1.861, -5.519, 18.948], [0.323, -7.423, 18.986], [-8.811, -2.29, 18.896], [-6.81, -4.26, 18.742], [-4.674, -6.271, 19.009], [-2.403, -8.279, 18.696], [-0.152, -10.315, 19.017], [1.983, -12.318, 18.753], [-9.442, -5.252, 19.002], [-7.294, -7.208, 18.992], [-5.137, -9.139, 19.012], [-2.948, -11.038, 18.946], [-3.219, -0.755, 18.945], [-1.177, -2.724, 19.138], [-7.922, -10.152, 18.89], [-8.116, 0.459, 19.019], [-6.03, -1.46, 19.148], [-11.43, 1.101, 21.355], [-4.388, -1.922, 21.362], [-2.327, -3.928, 21.343], [-0.186, -5.84, 21.329], [-9.3, -0.826, 21.32], [-7.215, -2.805, 21.297], [-5.084, -4.717, 21.306], [-2.934, -6.75, 21.251], [-0.792, -8.672, 21.271], [1.386, -10.63, 21.333], [-9.949, -3.652, 21.296], [-7.788, -5.598, 21.278], [-5.68, -7.574, 21.346], [-3.513, -9.51, 21.304], [-1.401, -11.502, 21.293], [-1.636, -1.018, 21.307], [-8.436, -8.46, 21.267], [-6.312, -10.375, 21.31], [-6.548, 0.079, 21.373], [-0.034, -1.417, 23.657], [-4.926, -0.331, 23.657], [-2.794, -2.286, 23.657], [-0.661, -4.242, 23.657], [-9.818, 0.756, 23.657], [-7.686, -1.2, 23.657], [-5.553, -3.155, 23.657], [-3.421, -5.111, 23.657], [-1.288, -7.066, 23.657], [0.844, -9.021, 23.657], [-10.445, -2.069, 23.657], [-8.313, -4.024, 23.657], [-6.18, -5.98, 23.657], [-4.048, -7.935, 23.657], [-1.916, -9.89, 23.657], [0.217, -11.846, 23.657], [-8.94, -6.849, 23.657], [-6.808, -8.804, 23.657], [-4.675, -10.76, 23.657], [-10.947, -0.476, 26.01], [-3.923, -3.517, 26.01], [-1.79, -5.473, 26.01], [0.342, -7.428, 26.01], [-8.815, -2.431, 26.01], [-6.682, -4.386, 26.01], [-4.55, -6.342, 26.01], [-2.417, -8.297, 26.01], [-0.285, -10.252, 26.01], [1.848, -12.208, 26.01], [-9.442, -5.256, 26.01], [-7.309, -7.211, 26.01], [-5.177, -9.166, 26.01], [-3.044, -11.122, 26.01], [-3.295, -0.693, 26.01], [-1.163, -2.648, 26.01], [-7.936, -10.035, 26.01], [-8.187, 0.393, 26.01], [-6.055, -1.562, 26.01]]}, "run_times": ["search of a film's placings with PET-MAD (202 atoms): 105 s on 16 vCPUs (AMD EPYC).", "r²SCAN+rVV10 relaxation of a slab (202 atoms): 608 s on 60 vCPUs (AMD EPYC).", "r²SCAN+rVV10 relaxation of a slab, 4 runs (76 to 126 atoms): 122 to 1,188 s each on 16 vCPUs (AMD EPYC)."]}